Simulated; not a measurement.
{"formula": "TlIn2AcBr6", "space_group": "R3", "property": "orbital make-up of the electronic states", "method": {"name": "r²SCAN+rVV10, with Löwdin's projections of the states", "program": "our DFT code", "known_error": "In our tests on 61 crystals, our DFT code and VASP agreed within 0.05 eV on a centre and 1 point on a share nine times in ten, but another choice of orbitals often changes a share by 10 to 60% of itself, and typically moves a centre by 0.1 eV, or by 0.3 for an early metal's d and 0.7 for a metal's p."}, "notes": ["Our DFT code projects the states on free atoms' orbitals, made orthogonal by Löwdin's method, and our own script averages over energy, so counts and shares are approximate.", "A shell's centre is the mean energy of the middle 80% of its filled states, over all its element's atoms, and its marks are the means around their 10% and 90% points. Its count includes its share of the bonds, so a formally empty shell has one too.", "Energies are from the valence-band top, and states are counted down to −12 eV, or −17 for Tl 6s, Tl 6p, In 5s, In 5p, Ac 6d and Br 4p. A shell may have gaps between its marks, so its centre is a mean and needn't be a level. Weight in a distant band can pull a mark far out, and the centre too.", "The shares of the highest filled and the lowest empty state are means over any states that are degenerate with them. Those within 0.3 eV can differ, since a flatter band nearby can outweigh that state.", "The rest of the states lies in shells that aren't named, such as most elements' outer s, or in no orbital, as between the atoms. Most metals' empty p shells aren't projected on, so their neighbours' counts and shares take in part of that weight.", "The d shell of Ac is wide enough to take in part of the neighbours' states, so its weight in the filled states can be too high.", "The f shell of Ac is empty in the free atom, so its count is mixed in from other states, and its weight in the filled states depends much on the projection.", "These states are calculated without spin–orbit coupling, which would split Br 4p, In 5p and Tl 6p.", "The remaining notes are on the crystal's structure and ground state.", "Without spin–orbit coupling, the gap in r²SCAN+rVV10 of a halide of Tl or Pb is typically about 10% too narrow.", "With spin–orbit coupling a gap in r²SCAN+rVV10 is usually too narrow, so it needn't be nearer the real one than the gap without."], "caution": "The crystal's structure or ground state is in some doubt; see the notes after the results.", "structure": {"cell": {"a": 8.539, "c": 17.104}, "sites": [["Tl", "3a", 0, 0, 0], ["In", "3a", 0, 0, 0.2595], ["In", "3a", 0, 0, 0.7815], ["Ac", "3a", 0, 0, 0.5321], ["Br", "9b", -0.0045, 0.2572, 0.6546], ["Br", "9b", 0.0322, 0.6233, 0.8042]], "relaxed_in": "r²SCAN+rVV10", "starting_structure": "a calculated one from the Alexandria database"}, "values": {"filled_shells": {"Tl 6s": {"electrons_per_atom": 1.9, "centre_eV": -3.98, "lower_mark_eV": -5.1, "upper_mark_eV": -0.9}, "Tl 6p": {"electrons_per_atom": 0.8, "centre_eV": null, "lower_mark_eV": null, "upper_mark_eV": -1.4}, "In 5s": {"electrons_per_atom": 1.9, "centre_eV": -2.23, "lower_mark_eV": -4.5, "upper_mark_eV": -0.2}, "In 5p": {"electrons_per_atom": 0.9, "centre_eV": null, "lower_mark_eV": null, "upper_mark_eV": -1.1}, "Ac 6d": {"electrons_per_atom": 1.6, "centre_eV": null, "lower_mark_eV": null, "upper_mark_eV": -1.5}, "Ac 5f": {"electrons_per_atom": 0.4, "centre_eV": -2.13, "lower_mark_eV": -4.0, "upper_mark_eV": -0.7}, "Br 4p": {"electrons_per_atom": 5.3, "centre_eV": -2.19, "lower_mark_eV": -3.6, "upper_mark_eV": -1.0}}, "shares_within_0.3_eV_of_the_valence_band_top_percent": {"Br 4p": 45, "In 5s": 43, "In 5p": 4, "Tl 6s": 3, "Ac 6d": 2, "Ac 5f": 1, "Tl 6p": 1, "the rest": 1}, "shares_within_0.3_eV_of_the_conduction_band_bottom_percent": {"In 5p": 39, "Tl 6p": 29, "Ac 6d": 10, "Br 4p": 6, "In 5s": 3, "Ac 5f": 1, "Tl 6s": 1, "the rest": 9}, "shares_of_the_highest_filled_state_percent": {"Br 4p": 46, "In 5s": 44, "In 5p": 3, "Tl 6s": 2, "Ac 5f": 2, "Tl 6p": 1, "the rest": 1}, "shares_of_the_lowest_empty_state_percent": {"In 5p": 40, "Tl 6p": 27, "Ac 6d": 12, "Br 4p": 6, "In 5s": 2, "Ac 5f": 1, "Tl 6s": 1, "the rest": 12}}, "ground_state": {"method": "r²SCAN+rVV10", "program": "our DFT code", "energy_above_hull_meV_per_atom": 104, "magnetic_order": "none"}, "notes_on_the_results": {"notes": ["Part of Tl 6p lies far down, among the s bands, which pull its lower mark down to −14.5 eV, and can pull its centre too, which comes out at −4.18 eV, so neither is given as a value.", "Part of In 5p lies far down, among the s bands, which pull its lower mark down to −14.6 eV, and can pull its centre too, which comes out at −4.14 eV, so neither is given as a value.", "Part of Ac 6d lies far down, among the s bands, which pull its lower mark down to −14.4 eV, and can pull its centre too, which comes out at −4.31 eV, so neither is given as a value.", "The remaining notes are on the crystal's structure and ground state.", "The crystal's relaxation moved far from the starting structure."]}, "run_times": {"this_property": ["Our DFT code, r²SCAN+rVV10 single point with density of states (10 atoms, 4×4×4 k-mesh, 8×8×8 k-mesh for the density of states): 27 s on 16 vCPUs (AMD EPYC)."]}}